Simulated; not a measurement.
{"formula": "Mn5Ti3O16", "space_group": "Cm", "property": "refractive index and optical absorption", "method": {"name": "r²SCAN+U by independent particles, moved to HSE06's gap, without excitons, local fields, phonons or spin–orbit coupling", "program": "dft", "known_error": "We have no test on magnets, and in our tests on 54 other crystals with direct gaps over 1.2 eV, it missed the refractive index measured below the gap by 3% on average."}, "notes": ["In a magnet one shift for all transitions is crude, and those within an ion's own shell, which colour many such crystals, are missing.", "The onsets share the error of HSE06's gap. In our tests on 44 magnetic insulators of 3d metals, HSE06 missed the measured gap, mostly an edge of absorption, by 0.7 eV on average, and was usually too wide.", "Coordinates of k are in the reciprocal axes of the conventional cell.", "The remaining notes are on the crystal's structure and ground state.", "In our tests on oxides, the gap in r²SCAN with a U missed measured ones by 0.5 eV on average, and was about as often too wide as too narrow.", "r²SCAN+U can choose the wrong magnetic order, or give one to a crystal that really has none."], "values": {"refractive_index_at_long_wavelengths": 2.44, "electronic_permittivity": 5.96, "refractive_index_at_589_nm": 2.58, "refractive_index_at_589_nm_by_polarisation": {"at 4° from c": 2.5, "nearly perpendicular to the bc plane": 2.61, "along b": 2.63}, "birefringence_at_long_wavelengths": 0.117, "birefringence_at_589_nm": 0.124, "abbe_number": 13, "onset_of_direct_absorption_at_1_per_μm_eV": 3.38, "onset_above_band_gap_eV": 0.1, "onset_of_direct_absorption_at_10_per_μm_eV": 3.7, "direct_absorption_at_589_nm_per_μm": 0, "efficiency_of_an_ideal_solar_cell_0.5_μm_thick_by_direct_absorption_percent": 1.7}, "structure": {"cell": {"a": 10.016, "b": 5.795, "c": 8.722, "beta": 90.96}, "sites": [["Mn", "2a", 0, 0, 0], ["Mn", "2a", 0.1599, 0, 0.2735], ["Mn", "2a", 0.4955, 0, 0.7703], ["Mn", "4b", 0.4156, 0.2481, 0.4992], ["Ti", "2a", 0.6679, 0, 0.4927], ["Ti", "4b", 0.2501, 0.2502, 0.9955], ["O", "2a", 0.1579, 0, 0.8862], ["O", "2a", 0.3028, 0, 0.1362], ["O", "2a", 0.3522, 0, 0.6263], ["O", "2a", 0.4908, 0, 0.3889], ["O", "2a", 0.6554, 0, 0.892], ["O", "2a", 0.8349, 0, 0.1049], ["O", "2a", 0.8358, 0, 0.6048], ["O", "2a", 0.9964, 0, 0.3928], ["O", "4b", 0.0649, 0.284, 0.6319], ["O", "4b", 0.0869, 0.2114, 0.1319], ["O", "4b", 0.244, 0.2436, 0.3912], ["O", "4b", 0.415, 0.2435, 0.8907]], "relaxed_in": "r²SCAN+U (U = 1.7 eV on Mn and 1.4 eV on Ti)", "starting_structure": "a calculated one from the Alexandria database"}, "ground_state": {"method": "r²SCAN+U", "program": "dft", "energy_above_hull_meV_per_atom": 86, "magnetic_order": "ferrimagnetic"}, "notes_on_the_results": {"notes": ["Every transition is moved up by 1.14 eV, which makes the least direct gap 3.34 eV, as in HSE06. The band gap in HSE06 is 3.28 eV, and without phonons nothing is absorbed between the two.", "The transition across r²SCAN+U's least direct gap, at a point near k = (0.5, 0.49, −0.33), is weak: its Kane energy 2|p|²/m is 0.03 eV, as a mean over polarisations. The first transition at that point whose mean Kane energy is 1 eV or more lies 1.41 eV higher.", "Some polarisation reaches 1 per μm at 3.35 eV, and at 3.53 eV all of them do, a spread of 0.19 eV. The first polarisation lies at 4° from a and the last along c, 82° apart.", "Up to 10 eV, the mean ε₂, smoothed by 0.1 eV, has peaks of 9.3 at 5.5 eV and 6.5 at 8.2 eV."]}, "run_times": {"this_property": ["HSE06 single point with band energies (24 atoms, 30 k-points, bands at 7 k-points, spin-polarised): 78 s on 16 vCPUs (AMD EPYC).", "r²SCAN+U single point with independent-particle optics (24 atoms, 196 k-points, 206 bands, k·p interpolation between the k-points, spin-polarised): 3.0 min on 16 vCPUs (AMD EPYC).", "r²SCAN+U single point with independent-particle optics (24 atoms, 196 k-points, 1 k-point for the optics, 72 empty bands, spin-polarised): 1.9 min on 16 vCPUs (AMD EPYC).", "Together these used 99 vCPU-minutes."]}}